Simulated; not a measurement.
{"formula": "KPuMo2O8", "space_group": "P-3m1", "property": "refractive index and optical absorption", "method": {"name": "r²SCAN by independent particles, moved to HSE06's gap, without excitons, local fields, phonons or spin–orbit coupling", "program": "dft", "known_error": "In our test on PbTe, whose gap spin–orbit coupling nearly closes, this method falsely made it a solar cell of 28% efficiency."}, "notes": ["Spin–orbit coupling, which is left out, splits a partly filled f shell, and may change the gap and this spectrum markedly.", "The onsets share the error of HSE06's gap. We have no test on such magnets, and in our tests on four magnetic dioxides of actinides HSE06 missed the measured gap by 0.3 eV on average.", "The remaining notes are on the crystal's structure and ground state.", "A partly filled 5f shell has several states in r²SCAN, and a calculation can end in one that is up to 0.1 eV per atom above the lowest, with another gap and another ranking of the magnetic orders.", "r²SCAN puts the filled 5f levels of plutonium too high and the empty ones too low, so the real gap may be much wider than r²SCAN's, as it was by 1.5 to 2 eV in our tests of three dioxides.", "The ground state's two gaps alone don't show whether spin–orbit coupling has inverted the bands.", "With spin–orbit coupling a gap in r²SCAN is usually too narrow, unless the bands are inverted, so it needn't be nearer the real one than the gap without.", "r²SCAN can choose the wrong magnetic order, or give one to a crystal that really has none."], "caution": "Some of these results are doubtful; see the notes after them.", "values": {"refractive_index_at_long_wavelengths": 1.88, "electronic_permittivity": 3.54, "refractive_index_at_589_nm": 1.97, "refractive_index_at_589_nm_by_polarisation": {"across c": 1.98, "along c": 1.95}, "birefringence_at_long_wavelengths": 0.007, "birefringence_at_589_nm": 0.034, "abbe_number": null, "onset_of_direct_absorption_at_1_per_μm_eV": 2.73, "onset_above_band_gap_eV": 0.15, "onset_of_direct_absorption_at_10_per_μm_eV": 2.97, "direct_absorption_at_589_nm_per_μm": 0, "efficiency_of_an_ideal_solar_cell_0.5_μm_thick_by_direct_absorption_percent": 8.2}, "structure": {"cell": {"a": 5.951, "c": 7.551}, "sites": [["K", "1a", 0, 0, 0], ["Pu", "1b", 0, 0, 0.5], ["Mo", "2d", "1/3", "2/3", 0.2197], ["O", "2d", "1/3", "2/3", 0.9917], ["O", "6i", 0.1698, 0.8302, 0.2979]], "relaxed_in": "r²SCAN", "starting_structure": "a calculated one from the Open Quantum Materials Database"}, "ground_state": {"method": "r²SCAN", "program": "dft", "energy_above_hull_meV_per_atom": 39, "magnetic_order": "ferromagnetic", "kind_of_order_is_decided_in_this_method": false}, "notes_on_the_results": {"notes": ["Spin–orbit coupling takes much of r²SCAN's gap, so this spectrum, which lacks it, may be far from the real one.", "Every transition is moved up by 1.80 eV, which makes the least direct gap 2.59 eV, as in HSE06. That is also its band gap, to within 0.02 eV.", "The transition across r²SCAN's least direct gap, at A, is forbidden or nearly so: its Kane energy 2|p|²/m is under 0.01 eV. No transition at that point up to 3.0 eV higher has a mean Kane energy of 1 eV.", "Some polarisation reaches 1 per μm at 2.72 eV, and at 2.93 eV all of them do, a spread of 0.21 eV. By axis, it is first reached at 2.72 eV across c and 2.93 eV along c.", "Up to 10 eV, the mean ε₂, smoothed by 0.1 eV, has peaks of 1.3 at 3.1 eV, 1.9 at 4.3 eV, 6.0 at 7.0 eV and 4.9 at 9.7 eV.", "The mean index rises by 0.1199 from 656 to 486 nm, for an Abbe number of 8.1, which doesn't count, since the crystal absorbs at or near those wavelengths.", "Sunlight (AM1.5G) offers 5.3 mA/cm² above the band gap of 2.57 eV, of which a film 500 nm thick on a mirror, with no reflection at its front, absorbs 4.0. With only the radiative loss of a perfect absorber with that gap, a film's efficiency would be 8.2%. That is as uncertain as the absorption near the edge.", "The shift exceeds the gap that it corrects, so the strength of the absorption near the edge is uncertain. Where that absorption is strong, the index is uncertain too, even at long wavelengths. In a magnet one shift for all transitions is crude, and those within an ion's own shell, which colour many such crystals, are missing. With Pu, spin–orbit coupling could lower the edge by anything from almost nothing to about 1.2 eV, and no value from this spectrum is corrected for that. If p, d or f levels of Pu form a band edge, spin–orbit coupling mixes them, which can brighten a weak or forbidden transition, though not one that parity forbids, and can shrink the spread between polarisations. r²SCAN misplaces the f levels of Pu, so the transitions from or to them are unreliable.", "The remaining notes are on the crystal's structure and ground state.", "The ground state's moments on plutonium are the spins alone, without the orbital moments that spin–orbit coupling brings. The real moments on plutonium, and their order, may be quite different, or they may vanish.", "The magnetic order is undecided, since the lowest states are too close to rank with confidence."]}, "run_times": {"this_property": ["HSE06 single point with band energies, 2 runs (12 atoms, 36 k-points, bands at 3 k-points, spin-polarised): 87 s to 7.1 min each on 16 vCPUs (Intel Xeon).", "PBEsol+U single point, 2 runs (12 atoms, 18 k-points, spin-polarised): 9 to 13 s each on 4 vCPUs (Intel Xeon).", "PBEsol+U search for the lowest filling of the orbitals (12 atoms, 18 k-points, spin-polarised, light settings): 77 s on 4 vCPUs (Intel Xeon).", "r²SCAN single point with independent-particle optics, 2 runs (12 atoms, 288 k-points, spin-polarised): 37 s (1 k-point for the optics, 40 empty bands) and 3.2 min (68 empty bands, k·p interpolation between the k-points) on 16 vCPUs (Intel Xeon).", "Together these used 3.4 vCPU-hours."]}}